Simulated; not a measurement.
{"series": "Dopants on 3.12% of the O sites of SnO₂ (1.7×10²¹ cm⁻³)", "what_changes": "the dopant", "about": "These values are gathered from the members' own records, and the series may have further members that aren't given here. A pair of members is compared in the methods that have both. The methods disagree on it if two put it in opposite orders, each by more than any stated margin, and it's otherwise too close to tell if one is within that margin. Signs are counted likewise. A percentage is null where the mean size is within the margin. Agreement between methods doesn't show that they're right.", "quantities": [{"quantity": "free electrons for each dopant, with holes negative", "methods_and_checks": ["Plane-wave PAW calculations in VASP 6.6.1 (our patched build) of ordered supercells with the undoped lattice, on r²SCAN's structures (with rVV10 in a layered host), with no spin–orbit coupling. Our own script unfolds their bands onto the host's."], "members": [{"member": "H", "note": "In HSE06, r²SCAN, TASK and LAK its effect on the Fermi level is uncertain. In r²SCAN, TASK and LAK it mixes so much with the band that its mass is rough.", "HSE06": 1.0, "r²SCAN": 1.0, "TASK": 1.0, "LAK": 1.0}, {"member": "F", "HSE06": 1.0, "r²SCAN": 1.0, "TASK": 1.0, "LAK": 1.0}, {"member": "S", "note": "It lowers its site's symmetry to the point group m. Another site or form lies close, and the other methods might prefer it. In r²SCAN, TASK and LAK a band edge isn't well defined. In HSE06 other states lie between the host's edges, so the cell's own gap is narrower.", "HSE06": 0.0, "r²SCAN": 0.0, "TASK": 0.0, "LAK": 0.0}, {"member": "Cl", "note": "Another site or form lies close, and the other methods might prefer it.", "HSE06": 1.0, "r²SCAN": 1.0, "TASK": 1.0, "LAK": 1.0}, {"member": "Se", "note": "It lowers its site's symmetry to the point group m. Another site or form lies close, and the other methods might prefer it. In HSE06, r²SCAN, TASK and LAK other states lie between the host's edges, so the cell's own gap is narrower.", "HSE06": 0.0, "r²SCAN": 0.0, "TASK": 0.0, "LAK": 0.0}, {"member": "Br", "note": "It lowers its site's symmetry to the point group m. Another site or form lies close, and the other methods might prefer it.", "HSE06": 1.0, "r²SCAN": 1.0, "TASK": 1.0, "LAK": 1.0}, {"member": "I", "note": "It lowers its site's symmetry to the point group m. Here the host is distorted throughout the cell, which changes its bands too. Another site or form lies close, and the other methods might prefer it. In HSE06, r²SCAN, TASK and LAK its effect on the Fermi level is uncertain.", "HSE06": 1.0, "r²SCAN": 1.0, "TASK": 1.0, "LAK": 1.0}], "agreement": {"margin": 0.15, "all methods": {"on_each_member's_sign": {"agree": 5, "disagree": 0, "too_close_to_tell": 2}, "on_each_pair's_order": {"agree": 10, "disagree": 0, "too_close_to_tell": 11}}, "r²SCAN against HSE06": {"on_each_member's_sign": {"agree": 5, "disagree": 0, "too_close_to_tell": 2}, "on_each_pair's_order": {"agree": 10, "disagree": 0, "too_close_to_tell": 11}, "mean_difference": 0.0, "mean_absolute_difference_as_percent_of_the_mean_size": 0.0, "mean_absolute_difference_in_changes_between_members_as_percent_of_their_mean_size": 0.0}, "TASK against HSE06": {"on_each_member's_sign": {"agree": 5, "disagree": 0, "too_close_to_tell": 2}, "on_each_pair's_order": {"agree": 10, "disagree": 0, "too_close_to_tell": 11}, "mean_difference": 0.0, "mean_absolute_difference_as_percent_of_the_mean_size": 0.0, "mean_absolute_difference_in_changes_between_members_as_percent_of_their_mean_size": 0.0}, "LAK against HSE06": {"on_each_member's_sign": {"agree": 5, "disagree": 0, "too_close_to_tell": 2}, "on_each_pair's_order": {"agree": 10, "disagree": 0, "too_close_to_tell": 11}, "mean_difference": 0.0, "mean_absolute_difference_as_percent_of_the_mean_size": 0.0, "mean_absolute_difference_in_changes_between_members_as_percent_of_their_mean_size": 0.0}}}, {"quantity": "the gap between the cell's own filled and empty bands, at the undoped lattice, in eV", "methods_and_checks": ["Plane-wave PAW calculations in VASP 6.6.1 (our patched build) of ordered supercells with the undoped lattice, on r²SCAN's structures (with rVV10 in a layered host), with no spin–orbit coupling. Our own script unfolds their bands onto the host's. It's over the k-points that were run, and counts the dopant's own bands. It's negative where they overlap, and isn't given where the carriers are clearly free or a band is partly filled."], "members": [{"member": "H", "note": "In HSE06, r²SCAN, TASK and LAK its effect on the Fermi level is uncertain. In r²SCAN, TASK and LAK it mixes so much with the band that its mass is rough."}, {"member": "S", "note": "It lowers its site's symmetry to the point group m. Another site or form lies close, and the other methods might prefer it. In r²SCAN, TASK and LAK a band edge isn't well defined. In HSE06 other states lie between the host's edges, so the cell's own gap is narrower.", "HSE06": 2.353, "r²SCAN": 1.567, "TASK": 2.364, "LAK": 1.999}, {"member": "Cl", "note": "Another site or form lies close, and the other methods might prefer it."}, {"member": "Se", "note": "It lowers its site's symmetry to the point group m. Another site or form lies close, and the other methods might prefer it. In HSE06, r²SCAN, TASK and LAK other states lie between the host's edges, so the cell's own gap is narrower.", "HSE06": 2.032, "r²SCAN": 1.34, "TASK": 2.1, "LAK": 1.73}, {"member": "Br", "note": "It lowers its site's symmetry to the point group m. Another site or form lies close, and the other methods might prefer it."}, {"member": "I", "note": "It lowers its site's symmetry to the point group m. Here the host is distorted throughout the cell, which changes its bands too. Another site or form lies close, and the other methods might prefer it. In HSE06, r²SCAN, TASK and LAK its effect on the Fermi level is uncertain."}], "agreement": {"margin": 0.01, "all methods": {"on_each_member's_sign": {"agree": 2, "disagree": 0}, "on_each_pair's_order": {"agree": 1, "disagree": 0}}, "r²SCAN against HSE06": {"on_each_member's_sign": {"agree": 2, "disagree": 0}, "on_each_pair's_order": {"agree": 1, "disagree": 0}, "mean_difference": -0.739, "mean_absolute_difference_as_percent_of_the_mean_size": 33.7, "mean_absolute_difference_in_changes_between_members_as_percent_of_their_mean_size": 29.3}, "TASK against HSE06": {"on_each_member's_sign": {"agree": 2, "disagree": 0}, "on_each_pair's_order": {"agree": 1, "disagree": 0}, "mean_difference": 0.0395, "mean_absolute_difference_as_percent_of_the_mean_size": 1.8, "mean_absolute_difference_in_changes_between_members_as_percent_of_their_mean_size": 17.8}, "LAK against HSE06": {"on_each_member's_sign": {"agree": 2, "disagree": 0}, "on_each_pair's_order": {"agree": 1, "disagree": 0}, "mean_difference": -0.328, "mean_absolute_difference_as_percent_of_the_mean_size": 15.0, "mean_absolute_difference_in_changes_between_members_as_percent_of_their_mean_size": 16.2}}}, {"quantity": "the change in the gap between the host's band edges, at the undoped lattice, in eV", "methods_and_checks": ["Plane-wave PAW calculations in VASP 6.6.1 (our patched build) of ordered supercells with the undoped lattice, on r²SCAN's structures (with rVV10 in a layered host), with no spin–orbit coupling. Our own script unfolds their bands onto the host's. None of these functionals has the carriers' dynamical screening, which narrows a real doped crystal's gap, and only the hybrid has part of their exchange. The gap's narrowing by carriers missed our check: for Si in β-Ga₂O₃ and Zn in GaAs, HSE06 gave only about 12% of that inferred from measurements, and the meta-GGAs about 5%. For 11 isovalent dopants in tetrahedral hosts and In₂O₃, HSE06's change of gap, with the lattice free, always had the measured sign, and a median error of 0.02 eV, or 18% (15 to 34% in the meta-GGAs). It missed our check on the differences between one host's dopants. The array's shape matters. For 147 dopants in two shapes of cell, scaled to one concentration, r²SCAN's change of gap differed by a median of 0.012 eV (28% of it), and for one in ten by over 0.04 eV, or more than its own size. The edges are the host's own, at Γ and at Γ, and each is the mean of any states that the dopant splits, at one k-point of the cell. Its own states, a split-off one or another valley may lie further into the gap."], "members": [{"member": "H", "note": "In HSE06, r²SCAN, TASK and LAK its effect on the Fermi level is uncertain. In r²SCAN, TASK and LAK it mixes so much with the band that its mass is rough.", "HSE06": 0.282, "r²SCAN": 0.412, "TASK": 0.34, "LAK": 0.38}, {"member": "F", "HSE06": -0.219, "r²SCAN": -0.077, "TASK": -0.093, "LAK": -0.084}, {"member": "S", "note": "It lowers its site's symmetry to the point group m. Another site or form lies close, and the other methods might prefer it. In r²SCAN, TASK and LAK a band edge isn't well defined. In HSE06 other states lie between the host's edges, so the cell's own gap is narrower.", "HSE06": 0.311}, {"member": "Cl", "note": "Another site or form lies close, and the other methods might prefer it.", "HSE06": -0.157, "r²SCAN": -0.005, "TASK": -0.047, "LAK": 0.009}, {"member": "Se", "note": "It lowers its site's symmetry to the point group m. Another site or form lies close, and the other methods might prefer it. In HSE06, r²SCAN, TASK and LAK other states lie between the host's edges, so the cell's own gap is narrower.", "HSE06": 0.308, "r²SCAN": 0.331, "TASK": 0.292, "LAK": 0.325}, {"member": "Br", "note": "It lowers its site's symmetry to the point group m. Another site or form lies close, and the other methods might prefer it.", "HSE06": -0.183, "r²SCAN": 0.006, "TASK": -0.062, "LAK": 0.017}, {"member": "I", "note": "It lowers its site's symmetry to the point group m. Here the host is distorted throughout the cell, which changes its bands too. Another site or form lies close, and the other methods might prefer it. In HSE06, r²SCAN, TASK and LAK its effect on the Fermi level is uncertain.", "HSE06": 0.09, "r²SCAN": 0.268, "TASK": 0.187, "LAK": 0.262}], "agreement": {"margin": 0.01, "all methods": {"on_each_member's_sign": {"agree": 4, "disagree": 1, "too_close_to_tell": 1}, "on_each_pair's_order": {"agree": 13, "disagree": 2}}, "r²SCAN against HSE06": {"on_each_member's_sign": {"agree": 4, "disagree": 0, "too_close_to_tell": 2}, "on_each_pair's_order": {"agree": 13, "disagree": 2}, "mean_difference": 0.136, "mean_absolute_difference_as_percent_of_the_mean_size": 65.7, "mean_absolute_difference_in_changes_between_members_as_percent_of_their_mean_size": 23.0}, "TASK against HSE06": {"on_each_member's_sign": {"agree": 6, "disagree": 0}, "on_each_pair's_order": {"agree": 14, "disagree": 1}, "mean_difference": 0.0827, "mean_absolute_difference_as_percent_of_the_mean_size": 42.6, "mean_absolute_difference_in_changes_between_members_as_percent_of_their_mean_size": 21.3}, "LAK against HSE06": {"on_each_member's_sign": {"agree": 4, "disagree": 1, "too_close_to_tell": 1}, "on_each_pair's_order": {"agree": 13, "disagree": 1, "too_close_to_tell": 1}, "mean_difference": 0.131, "mean_absolute_difference_as_percent_of_the_mean_size": 63.6, "mean_absolute_difference_in_changes_between_members_as_percent_of_their_mean_size": 27.3}}}, {"quantity": "the change in the gap once the lattice is free, in eV", "methods_and_checks": ["Plane-wave PAW calculations in VASP 6.6.1 (our patched build) of ordered supercells with the undoped lattice, on r²SCAN's structures (with rVV10 in a layered host), with no spin–orbit coupling. Our own script unfolds their bands onto the host's. None of these functionals has the carriers' dynamical screening, which narrows a real doped crystal's gap, and only the hybrid has part of their exchange. The gap's narrowing by carriers missed our check: for Si in β-Ga₂O₃ and Zn in GaAs, HSE06 gave only about 12% of that inferred from measurements, and the meta-GGAs about 5%. For 11 isovalent dopants in tetrahedral hosts and In₂O₃, HSE06's change of gap, with the lattice free, always had the measured sign, and a median error of 0.02 eV, or 18% (15 to 34% in the meta-GGAs). It missed our check on the differences between one host's dopants. The array's shape matters. For 147 dopants in two shapes of cell, scaled to one concentration, r²SCAN's change of gap differed by a median of 0.012 eV (28% of it), and for one in ten by over 0.04 eV, or more than its own size. The edges are the host's own, at Γ and at Γ, and each is the mean of any states that the dopant splits, at one k-point of the cell. Its own states, a split-off one or another valley may lie further into the gap. To that is added the undoped host's change of gap, in r²SCAN, under the strain that would free the doped cell."], "members": [{"member": "H", "note": "In HSE06, r²SCAN, TASK and LAK its effect on the Fermi level is uncertain. In r²SCAN, TASK and LAK it mixes so much with the band that its mass is rough.", "HSE06": 0.15, "r²SCAN": 0.28, "TASK": 0.207, "LAK": 0.248}, {"member": "F", "HSE06": -0.389, "r²SCAN": -0.248, "TASK": -0.263, "LAK": -0.254}, {"member": "S", "note": "It lowers its site's symmetry to the point group m. Another site or form lies close, and the other methods might prefer it. In r²SCAN, TASK and LAK a band edge isn't well defined. In HSE06 other states lie between the host's edges, so the cell's own gap is narrower.", "HSE06": 0.066}, {"member": "Cl", "note": "Another site or form lies close, and the other methods might prefer it.", "HSE06": -0.518, "r²SCAN": -0.366, "TASK": -0.409, "LAK": -0.353}, {"member": "Se", "note": "It lowers its site's symmetry to the point group m. Another site or form lies close, and the other methods might prefer it. In HSE06, r²SCAN, TASK and LAK other states lie between the host's edges, so the cell's own gap is narrower.", "HSE06": -0.007, "r²SCAN": 0.016, "TASK": -0.023, "LAK": 0.01}, {"member": "Br", "note": "It lowers its site's symmetry to the point group m. Another site or form lies close, and the other methods might prefer it.", "HSE06": -0.609, "r²SCAN": -0.42, "TASK": -0.488, "LAK": -0.409}, {"member": "I", "note": "It lowers its site's symmetry to the point group m. Here the host is distorted throughout the cell, which changes its bands too. Another site or form lies close, and the other methods might prefer it. In HSE06, r²SCAN, TASK and LAK its effect on the Fermi level is uncertain.", "HSE06": -0.449, "r²SCAN": -0.271, "TASK": -0.351, "LAK": -0.277}], "agreement": {"margin": 0.01, "all methods": {"on_each_member's_sign": {"agree": 5, "disagree": 1}, "on_each_pair's_order": {"agree": 15, "disagree": 0}}, "r²SCAN against HSE06": {"on_each_member's_sign": {"agree": 5, "disagree": 0, "too_close_to_tell": 1}, "on_each_pair's_order": {"agree": 15, "disagree": 0}, "mean_difference": 0.136, "mean_absolute_difference_as_percent_of_the_mean_size": 38.3, "mean_absolute_difference_in_changes_between_members_as_percent_of_their_mean_size": 18.3}, "TASK against HSE06": {"on_each_member's_sign": {"agree": 5, "disagree": 0, "too_close_to_tell": 1}, "on_each_pair's_order": {"agree": 15, "disagree": 0}, "mean_difference": 0.0825, "mean_absolute_difference_as_percent_of_the_mean_size": 24.8, "mean_absolute_difference_in_changes_between_members_as_percent_of_their_mean_size": 16.9}, "LAK against HSE06": {"on_each_member's_sign": {"agree": 5, "disagree": 0, "too_close_to_tell": 1}, "on_each_pair's_order": {"agree": 15, "disagree": 0}, "mean_difference": 0.131, "mean_absolute_difference_as_percent_of_the_mean_size": 37.1, "mean_absolute_difference_in_changes_between_members_as_percent_of_their_mean_size": 21.7}}}, {"quantity": "the Fermi level's depth into the conduction band, in eV", "methods_and_checks": ["Plane-wave PAW calculations in VASP 6.6.1 (our patched build) of ordered supercells with the undoped lattice, on r²SCAN's structures (with rVV10 in a layered host), with no spin–orbit coupling. Our own script unfolds their bands onto the host's. The rise of the absorption edge, or of the Fermi level over the valence edge, missed our check: for 10 donors in oxides and GaN, HSE06's was always above the measured one, by a median of 0.24 eV, or 82%, and the meta-GGAs' by 0.23 to 0.29 eV. It had the right order in 39 of the 41 pairs of one lab's samples that differ by over 0.05 eV. Between two shapes of cell, for 120 donors and acceptors in r²SCAN, the dopant's effect on the Fermi level differed by a median of 0.006 eV (2% of its depth), and for one in ten by over 0.04 eV (9%). Its effect on the mass differed by under 4% of the mass for nine in ten."], "members": [{"member": "H", "note": "In HSE06, r²SCAN, TASK and LAK its effect on the Fermi level is uncertain. In r²SCAN, TASK and LAK it mixes so much with the band that its mass is rough.", "HSE06": 1.136, "r²SCAN": 1.056, "TASK": 0.983, "LAK": 1.029}, {"member": "F", "HSE06": 1.643, "r²SCAN": 1.56, "TASK": 1.478, "LAK": 1.515}, {"member": "Cl", "note": "Another site or form lies close, and the other methods might prefer it.", "HSE06": 1.633, "r²SCAN": 1.547, "TASK": 1.461, "LAK": 1.5}, {"member": "Br", "note": "It lowers its site's symmetry to the point group m. Another site or form lies close, and the other methods might prefer it.", "HSE06": 1.626, "r²SCAN": 1.539, "TASK": 1.457, "LAK": 1.493}, {"member": "I", "note": "It lowers its site's symmetry to the point group m. Here the host is distorted throughout the cell, which changes its bands too. Another site or form lies close, and the other methods might prefer it. In HSE06, r²SCAN, TASK and LAK its effect on the Fermi level is uncertain.", "HSE06": 1.589, "r²SCAN": 1.497, "TASK": 1.421, "LAK": 1.46}], "agreement": {"margin": 0.03, "all methods": {"on_each_member's_sign": {"agree": 5, "disagree": 0}, "on_each_pair's_order": {"agree": 7, "disagree": 0, "too_close_to_tell": 3}}, "r²SCAN against HSE06": {"on_each_member's_sign": {"agree": 5, "disagree": 0}, "on_each_pair's_order": {"agree": 7, "disagree": 0, "too_close_to_tell": 3}, "mean_difference": -0.0856, "mean_absolute_difference_as_percent_of_the_mean_size": 5.6, "mean_absolute_difference_in_changes_between_members_as_percent_of_their_mean_size": 2.6}, "TASK against HSE06": {"on_each_member's_sign": {"agree": 5, "disagree": 0}, "on_each_pair's_order": {"agree": 7, "disagree": 0, "too_close_to_tell": 3}, "mean_difference": -0.165, "mean_absolute_difference_as_percent_of_the_mean_size": 10.8, "mean_absolute_difference_in_changes_between_members_as_percent_of_their_mean_size": 4.0}, "LAK against HSE06": {"on_each_member's_sign": {"agree": 5, "disagree": 0}, "on_each_pair's_order": {"agree": 7, "disagree": 0, "too_close_to_tell": 3}, "mean_difference": -0.126, "mean_absolute_difference_as_percent_of_the_mean_size": 8.3, "mean_absolute_difference_in_changes_between_members_as_percent_of_their_mean_size": 5.4}}}, {"quantity": "the electrons' optical mass, in free electron masses", "methods_and_checks": ["Plane-wave PAW calculations in VASP 6.6.1 (our patched build) of ordered supercells with the undoped lattice, on r²SCAN's structures (with rVV10 in a layered host), with no spin–orbit coupling. Our own script unfolds their bands onto the host's. The masses missed our check against measured plasma energies: for 10 pairs of host and dopant, HSE06's median error was 32%, and the meta-GGAs' 19 to 34%. In HSE06, Mo in In₂O₃ got no mass, and counts as a miss. P in Ge was within 1%, Sn in In₂O₃ about 10% too light, C in GaAs 45% too heavy, and Nb in SrTiO₃ 65% too light. Two labs' masses for Al in ZnO themselves differ by a factor of 1.8. Between two shapes of cell, for 120 donors and acceptors in r²SCAN, the dopant's effect on the Fermi level differed by a median of 0.006 eV (2% of its depth), and for one in ten by over 0.04 eV (9%). Its effect on the mass differed by under 4% of the mass for nine in ten."], "members": [{"member": "H", "note": "In HSE06, r²SCAN, TASK and LAK its effect on the Fermi level is uncertain. In r²SCAN, TASK and LAK it mixes so much with the band that its mass is rough.", "HSE06": 0.568, "r²SCAN": 0.626, "TASK": 0.652, "LAK": 0.64}, {"member": "F", "HSE06": 0.422, "r²SCAN": 0.457, "TASK": 0.46, "LAK": 0.457}, {"member": "Cl", "note": "Another site or form lies close, and the other methods might prefer it.", "HSE06": 0.431, "r²SCAN": 0.468, "TASK": 0.474, "LAK": 0.469}, {"member": "Br", "note": "It lowers its site's symmetry to the point group m. Another site or form lies close, and the other methods might prefer it.", "HSE06": 0.435, "r²SCAN": 0.473, "TASK": 0.479, "LAK": 0.474}, {"member": "I", "note": "It lowers its site's symmetry to the point group m. Here the host is distorted throughout the cell, which changes its bands too. Another site or form lies close, and the other methods might prefer it. In HSE06, r²SCAN, TASK and LAK its effect on the Fermi level is uncertain.", "HSE06": 0.449, "r²SCAN": 0.49, "TASK": 0.497, "LAK": 0.49}], "agreement": {"margin": 0.05, "all methods": {"on_each_member's_sign": {"agree": 5, "disagree": 0}, "on_each_pair's_order": {"agree": 4, "disagree": 0, "too_close_to_tell": 6}}, "r²SCAN against HSE06": {"on_each_member's_sign": {"agree": 5, "disagree": 0}, "on_each_pair's_order": {"agree": 4, "disagree": 0, "too_close_to_tell": 6}, "mean_difference": 0.0418, "mean_absolute_difference_as_percent_of_the_mean_size": 9.1, "mean_absolute_difference_in_changes_between_members_as_percent_of_their_mean_size": 16.1}, "TASK against HSE06": {"on_each_member's_sign": {"agree": 5, "disagree": 0}, "on_each_pair's_order": {"agree": 4, "disagree": 0, "too_close_to_tell": 6}, "mean_difference": 0.0514, "mean_absolute_difference_as_percent_of_the_mean_size": 11.1, "mean_absolute_difference_in_changes_between_members_as_percent_of_their_mean_size": 31.3}, "LAK against HSE06": {"on_each_member's_sign": {"agree": 5, "disagree": 0}, "on_each_pair's_order": {"agree": 4, "disagree": 0, "too_close_to_tell": 6}, "mean_difference": 0.045, "mean_absolute_difference_as_percent_of_the_mean_size": 9.8, "mean_absolute_difference_in_changes_between_members_as_percent_of_their_mean_size": 24.8}}}, {"quantity": "the electrons' optical mass over that of the undoped host's rigid bands with as many, less one, in %", "methods_and_checks": ["Plane-wave PAW calculations in VASP 6.6.1 (our patched build) of ordered supercells with the undoped lattice, on r²SCAN's structures (with rVV10 in a layered host), with no spin–orbit coupling. Our own script unfolds their bands onto the host's. Between two shapes of cell, for 120 donors and acceptors in r²SCAN, the dopant's effect on the Fermi level differed by a median of 0.006 eV (2% of its depth), and for one in ten by over 0.04 eV (9%). Its effect on the mass differed by under 4% of the mass for nine in ten."], "members": [{"member": "H", "note": "In HSE06, r²SCAN, TASK and LAK its effect on the Fermi level is uncertain. In r²SCAN, TASK and LAK it mixes so much with the band that its mass is rough.", "HSE06": 32.0, "r²SCAN": 38.0, "TASK": 42.0, "LAK": 41.0}, {"member": "F", "HSE06": -2.0, "r²SCAN": 1.0, "TASK": 0.0, "LAK": 1.0}, {"member": "Cl", "note": "Another site or form lies close, and the other methods might prefer it.", "HSE06": 0.0, "r²SCAN": 3.0, "TASK": 4.0, "LAK": 3.0}, {"member": "Br", "note": "It lowers its site's symmetry to the point group m. Another site or form lies close, and the other methods might prefer it.", "HSE06": 1.0, "r²SCAN": 4.0, "TASK": 4.0, "LAK": 4.0}, {"member": "I", "note": "It lowers its site's symmetry to the point group m. Here the host is distorted throughout the cell, which changes its bands too. Another site or form lies close, and the other methods might prefer it. In HSE06, r²SCAN, TASK and LAK its effect on the Fermi level is uncertain.", "HSE06": 5.0, "r²SCAN": 8.0, "TASK": 8.0, "LAK": 8.0}], "agreement": {"margin": 8.0, "all methods": {"on_each_member's_sign": {"agree": 1, "disagree": 0, "too_close_to_tell": 4}, "on_each_pair's_order": {"agree": 4, "disagree": 0, "too_close_to_tell": 6}}, "r²SCAN against HSE06": {"on_each_member's_sign": {"agree": 1, "disagree": 0, "too_close_to_tell": 4}, "on_each_pair's_order": {"agree": 4, "disagree": 0, "too_close_to_tell": 6}, "mean_difference": 3.6, "mean_absolute_difference_as_percent_of_the_mean_size": null, "mean_absolute_difference_in_changes_between_members_as_percent_of_their_mean_size": 8.2}, "TASK against HSE06": {"on_each_member's_sign": {"agree": 1, "disagree": 0, "too_close_to_tell": 4}, "on_each_pair's_order": {"agree": 4, "disagree": 0, "too_close_to_tell": 6}, "mean_difference": 4.4, "mean_absolute_difference_as_percent_of_the_mean_size": null, "mean_absolute_difference_in_changes_between_members_as_percent_of_their_mean_size": 23.3}, "LAK against HSE06": {"on_each_member's_sign": {"agree": 1, "disagree": 0, "too_close_to_tell": 4}, "on_each_pair's_order": {"agree": 4, "disagree": 0, "too_close_to_tell": 6}, "mean_difference": 4.2, "mean_absolute_difference_as_percent_of_the_mean_size": null, "mean_absolute_difference_in_changes_between_members_as_percent_of_their_mean_size": 16.4}}}, {"quantity": "the rise of the vertical absorption edge with electrons, at the undoped lattice, in eV", "methods_and_checks": ["Plane-wave PAW calculations in VASP 6.6.1 (our patched build) of ordered supercells with the undoped lattice, on r²SCAN's structures (with rVV10 in a layered host), with no spin–orbit coupling. Our own script unfolds their bands onto the host's. None of these functionals has the carriers' dynamical screening, which narrows a real doped crystal's gap, and only the hybrid has part of their exchange. The rise of the absorption edge, or of the Fermi level over the valence edge, missed our check: for 10 donors in oxides and GaN, HSE06's was always above the measured one, by a median of 0.24 eV, or 82%, and the meta-GGAs' by 0.23 to 0.29 eV. It had the right order in 39 of the 41 pairs of one lab's samples that differ by over 0.05 eV."], "members": [{"member": "H", "note": "In HSE06, r²SCAN, TASK and LAK its effect on the Fermi level is uncertain. In r²SCAN, TASK and LAK it mixes so much with the band that its mass is rough.", "HSE06": 1.651, "r²SCAN": 1.704, "TASK": 1.564, "LAK": 1.646}, {"member": "F", "HSE06": 1.658, "r²SCAN": 1.719, "TASK": 1.626, "LAK": 1.668}, {"member": "Cl", "note": "Another site or form lies close, and the other methods might prefer it.", "HSE06": 1.709, "r²SCAN": 1.779, "TASK": 1.655, "LAK": 1.745}, {"member": "Br", "note": "It lowers its site's symmetry to the point group m. Another site or form lies close, and the other methods might prefer it.", "HSE06": 1.676, "r²SCAN": 1.781, "TASK": 1.635, "LAK": 1.747}, {"member": "I", "note": "It lowers its site's symmetry to the point group m. Here the host is distorted throughout the cell, which changes its bands too. Another site or form lies close, and the other methods might prefer it. In HSE06, r²SCAN, TASK and LAK its effect on the Fermi level is uncertain.", "HSE06": 1.911, "r²SCAN": 2.001, "TASK": 1.849, "LAK": 1.958}], "agreement": {"margin": 0.03, "all methods": {"on_each_member's_sign": {"agree": 5, "disagree": 0}, "on_each_pair's_order": {"agree": 5, "disagree": 0, "too_close_to_tell": 5}}, "r²SCAN against HSE06": {"on_each_member's_sign": {"agree": 5, "disagree": 0}, "on_each_pair's_order": {"agree": 6, "disagree": 0, "too_close_to_tell": 4}, "mean_difference": 0.0758, "mean_absolute_difference_as_percent_of_the_mean_size": 4.4, "mean_absolute_difference_in_changes_between_members_as_percent_of_their_mean_size": 23.3}, "TASK against HSE06": {"on_each_member's_sign": {"agree": 5, "disagree": 0}, "on_each_pair's_order": {"agree": 5, "disagree": 0, "too_close_to_tell": 5}, "mean_difference": -0.0552, "mean_absolute_difference_as_percent_of_the_mean_size": 3.2, "mean_absolute_difference_in_changes_between_members_as_percent_of_their_mean_size": 22.9}, "LAK against HSE06": {"on_each_member's_sign": {"agree": 5, "disagree": 0}, "on_each_pair's_order": {"agree": 6, "disagree": 0, "too_close_to_tell": 4}, "mean_difference": 0.0318, "mean_absolute_difference_as_percent_of_the_mean_size": 2.0, "mean_absolute_difference_in_changes_between_members_as_percent_of_their_mean_size": 33.1}}}, {"quantity": "the lattice's mean linear strain over the dopants' density, in Å³", "methods_and_checks": ["r²SCAN in VASP 6.6.1 (our patched build): the stress of an ordered supercell, relaxed at the undoped lattice, over the host's stiffness. Against measured lattices, for 17 dopants in Si, Ge, diamond, GaAs, GaSb and two oxides, the median error in the strain over the dopants' density was 0.25 Å³, or 9%, with every sign right, which passed our check. In those oxides, Nb's in SrTiO₃ was 1% too large, and Sn's in In₂O₃ 37% too small. It has no layered host."], "members": [{"member": "H", "note": "In HSE06, r²SCAN, TASK and LAK its effect on the Fermi level is uncertain. In r²SCAN, TASK and LAK it mixes so much with the band that its mass is rough.", "r²SCAN": 2.12}, {"member": "F", "r²SCAN": 2.76}, {"member": "S", "note": "It lowers its site's symmetry to the point group m. Another site or form lies close, and the other methods might prefer it. In r²SCAN, TASK and LAK a band edge isn't well defined. In HSE06 other states lie between the host's edges, so the cell's own gap is narrower.", "r²SCAN": 4.25}, {"member": "Cl", "note": "Another site or form lies close, and the other methods might prefer it.", "r²SCAN": 6.16}, {"member": "Se", "note": "It lowers its site's symmetry to the point group m. Another site or form lies close, and the other methods might prefer it. In HSE06, r²SCAN, TASK and LAK other states lie between the host's edges, so the cell's own gap is narrower.", "r²SCAN": 5.49}, {"member": "Br", "note": "It lowers its site's symmetry to the point group m. Another site or form lies close, and the other methods might prefer it.", "r²SCAN": 7.33}, {"member": "I", "note": "It lowers its site's symmetry to the point group m. Here the host is distorted throughout the cell, which changes its bands too. Another site or form lies close, and the other methods might prefer it. In HSE06, r²SCAN, TASK and LAK its effect on the Fermi level is uncertain.", "r²SCAN": 9.34}]}, {"quantity": "the scattering potential for electrons, in eV Å³", "methods_and_checks": ["Plane-wave PAW calculations in VASP 6.6.1 (our patched build) of ordered supercells with the undoped lattice, on r²SCAN's structures (with rVV10 in a layered host), with no spin–orbit coupling. Our own script unfolds their bands onto the host's. The array folds host states near the conduction edge onto each other, and the dopant's self-consistent potential mixes them. The scattering potential is the root-mean-square matrix element between those that first become nearly level, about 1.90 eV from the edge and 0.82 Å⁻¹ apart, times the cell's volume. Where a second band is nearly level at the same wavevector, the mean includes the element with it too, which may be zero by symmetry. In the Born approximation the rate of scattering between them goes as its square. It isn't a mobility, and says nothing of scattering between other states. It's left out where the dopant mixes them strongly with further levels. It hasn't been checked against measurements."], "members": [{"member": "H", "note": "In HSE06, r²SCAN, TASK and LAK its effect on the Fermi level is uncertain. In r²SCAN, TASK and LAK it mixes so much with the band that its mass is rough.", "HSE06": 210.0}, {"member": "F", "HSE06": 36.0, "r²SCAN": 33.0, "TASK": 34.0, "LAK": 38.0}, {"member": "S", "note": "It lowers its site's symmetry to the point group m. Another site or form lies close, and the other methods might prefer it. In r²SCAN, TASK and LAK a band edge isn't well defined. In HSE06 other states lie between the host's edges, so the cell's own gap is narrower.", "HSE06": 5.0, "r²SCAN": 6.0, "TASK": 3.0, "LAK": 8.0}, {"member": "Cl", "note": "Another site or form lies close, and the other methods might prefer it.", "HSE06": 31.0, "r²SCAN": 28.0, "TASK": 36.0, "LAK": 26.0}, {"member": "Se", "note": "It lowers its site's symmetry to the point group m. Another site or form lies close, and the other methods might prefer it. In HSE06, r²SCAN, TASK and LAK other states lie between the host's edges, so the cell's own gap is narrower.", "HSE06": 47.0, "r²SCAN": 45.0, "TASK": 49.0, "LAK": 41.0}, {"member": "Br", "note": "It lowers its site's symmetry to the point group m. Another site or form lies close, and the other methods might prefer it.", "HSE06": 37.0, "r²SCAN": 32.0, "TASK": 41.0, "LAK": 32.0}, {"member": "I", "note": "It lowers its site's symmetry to the point group m. Here the host is distorted throughout the cell, which changes its bands too. Another site or form lies close, and the other methods might prefer it. In HSE06, r²SCAN, TASK and LAK its effect on the Fermi level is uncertain.", "HSE06": 43.0, "r²SCAN": 37.0, "TASK": 45.0, "LAK": 37.0}], "agreement": {"margin": 10.0, "all methods": {"on_each_member's_sign": {"agree": 5, "disagree": 0, "too_close_to_tell": 1}, "on_each_pair's_order": {"agree": 6, "disagree": 0, "too_close_to_tell": 9}}, "r²SCAN against HSE06": {"on_each_member's_sign": {"agree": 5, "disagree": 0, "too_close_to_tell": 1}, "on_each_pair's_order": {"agree": 7, "disagree": 0, "too_close_to_tell": 8}, "mean_difference": -3.0, "mean_absolute_difference_as_percent_of_the_mean_size": 10.1, "mean_absolute_difference_in_changes_between_members_as_percent_of_their_mean_size": 17.8}, "TASK against HSE06": {"on_each_member's_sign": {"agree": 5, "disagree": 0, "too_close_to_tell": 1}, "on_each_pair's_order": {"agree": 7, "disagree": 0, "too_close_to_tell": 8}, "mean_difference": 1.5, "mean_absolute_difference_as_percent_of_the_mean_size": 8.5, "mean_absolute_difference_in_changes_between_members_as_percent_of_their_mean_size": 21.5}, "LAK against HSE06": {"on_each_member's_sign": {"agree": 5, "disagree": 0, "too_close_to_tell": 1}, "on_each_pair's_order": {"agree": 7, "disagree": 0, "too_close_to_tell": 8}, "mean_difference": -2.83, "mean_absolute_difference_as_percent_of_the_mean_size": 13.6, "mean_absolute_difference_in_changes_between_members_as_percent_of_their_mean_size": 27.9}}}]}